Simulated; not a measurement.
{"material": "amorphous SiO₂/largely crystalline HfO₂ with an oxide layer of 75% Dy and 25% Ba", "family": "dipole layers between amorphous silica and largely crystalline hafnia", "design": {"dopant": "Dy", "codopant": "Ba", "share": 25}, "added_cations_1e14_per_cm2": {"Ba": 1.81, "Dy": 5.44}, "method": "Learned potentials made this structure. NEP89 quenched the two films, and PET-MAD relaxed them, and then, with every mass set to 25 u, melted the middle of the stack at 5000 K, held it at 3200 K for 4.5 ps, cooled it to 1400 K in 9 ps and then to 100 K, and relaxed it. r²SCAN in our DFT code at 500 eV (PAW, Γ point, dipole correction) then relaxed it for up to 12 steps, towards 0.12 eV/Å. Atoms tagged 0 stayed where the potentials put them, and those tagged 2 moved as one body. The undoped stacks' and crystalline oxides' values were calculated beforehand in our DFT code, with the same PAW files. A threshold shift is the vacuum step of a blank, which is the same stack with a layer of HfO₂, less this stack's. The learned potential is poor for open 4f shells, so it melted Y in place of Dy, and only the DFT relaxation tells the two apart. There Dy is trivalent, with its 4f electrons held in the core, so their levels are left out of the gap.", "check_against_measurements": "This method missed its check: for six elements, differences between mean shifts were 0.32 V off, where 0.25 was allowed and predicting no change gives 0.44. That supports a large change's direction, and not its size. The other quantities are unchecked. No measured shift was compared for Ba. Measured with Dy alone, in other stacks: about −0.25 V from a 1 nm cap, of which an unknown share reached the interface (Van Elshocht et al., Journal of Vacuum Science and Technology B 27, 209, 2009).", "limits": "There is no silicon channel, gate metal or fixed charge, and the layer was put at the interface by hand. The potentials have no explicit long-range electrostatics. PET-MAD's energies favour large dipoles more than r²SCAN's do, so it probably exaggerates differences between layers. The slab's free faces can set its gap. The melt's height is fixed by an assumed volume for each oxide, which the added thickness mostly repeats.", "note": "This is one small glass. Its step scatters from glass to glass by 0.6 to 1.2 V, depending on the layer, so only the mean of many is a prediction. A state's shares are as our DFT code divides it among the atoms, and another division would give other shares.", "caution": "Some of these results are doubtful; see the notes after them.", "zero_of_the_shifts": "The blank only adds HfO₂ to HfO₂, which should shift nothing, yet its vacuum step lies 0.26 ± 0.05 V from that of the stack with no layer, for an unknown cause. So the zero of these shifts is unsure by about that much, and those from the blank were mostly more negative than the measured ones.", "threshold_shift_of_all_cells_V": {"mean": -0.667, "standard_error": 0.075, "cells": 128, "mean_from_the_stack_with_no_layer": -0.402}, "r2SCAN": {"vacuum_step_hafnia_less_silica_eV": -0.052, "slab_gap_eV": 3.834, "highest_filled_state_shares": {"O": 0.95, "Si": 0.0, "Hf": 0.04, "Dy": 0.0, "Ba": 0.0}, "lowest_empty_state_shares": {"O": 0.69, "Si": 0.18, "Hf": 0.01, "Dy": 0.08, "Ba": 0.05}, "threshold_shift_V": -0.946, "largest_force_left_eV_per_angstrom": 0.109, "dopants": {"Ba": {"effective_coordination_number": 5.58, "oxygen_bond_angstrom": 2.714, "share_of_its_oxygens_on_Si": 0.57, "share_of_its_oxygens_on_Hf": 0.5}, "Dy": {"effective_coordination_number": 5.22, "oxygen_bond_angstrom": 2.255, "share_of_its_oxygens_on_Si": 0.46, "share_of_its_oxygens_on_Hf": 0.5}}, "Si_O_Si_bridges": 42, "oxygens_on_one_Si": 13, "O_O_bonds": 0}, "structure_from_the_learned_potentials": {"cell_angstrom": [10.5, 10.5, 30.0], "elements": "O O Si Si Si Si O Si O O O Si O O O O O O O O Si Si Si Si O O O O O O O Si O O O O O O Si O Si O O O Si Si Si Si O O Si Si Si O O O Si O O O O O O Si Si Si O O O O O O Hf O O O Hf O Hf O O Hf Hf O Hf O O O O Hf O Hf Hf O O O O O O O O O O O O O O O O Hf O O Hf Hf O Hf O O O O Hf Hf Hf O Hf Hf Hf Hf O O O O O O Hf O O O O Hf Hf O O Hf Dy O Ba O O Dy Dy O O Ba Dy Dy O O O Dy O O O", "tags": "0100001111100111010100100100001000100110110110111110111110110001001100001121112222212221222111221122212121111112122221121212122112112221121121211111111111111111111", "positions_angstrom": [[1.488, 1.186, 7.24], [3.33, 1.308, 10.31], [5.208, 3.607, 6.584], [2.001, 6.512, 8.805], [0.108, 1.765, 7.934], [2.524, 10.424, 7.014], [0.905, 1.544, 11.813], [8.186, 8.055, 14.623], [2.673, 3.595, 11.317], [3.068, 1.738, 13.115], [7.544, 9.578, 14.584], [10.142, 4.735, 8.234], [2.964, 9.984, 8.532], [9.274, 7.844, 10.522], [4.803, 9.818, 10.647], [6.971, 7.033, 15.074], [0.076, 7.246, 5.44], [8.725, 7.592, 13.125], [6.92, 10.474, 6.452], [6.477, 0.403, 12.632], [5.449, 0.636, 6.786], [6.545, 5.991, 6.725], [3.76, 4.744, 11.648], [3.738, 6.014, 6.449], [5.057, 3.62, 8.2], [6.746, 3.927, 10.246], [7.717, 6.801, 5.969], [5.443, 2.107, 6.107], [2.614, 6.814, 5.616], [1.752, 9.341, 6.082], [2.151, 7.208, 10.241], [5.653, 4.68, 9.263], [9.348, 0.839, 7.425], [1.266, 7.563, 7.808], [7.13, 8.94, 11.094], [9.539, 5.99, 7.413], [3.376, 6.123, 8.034], [5.25, 8.552, 12.956], [8.286, 4.116, 10.711], [9.103, 8.836, 6.555], [5.862, 9.563, 11.87], [0.206, 1.814, 9.51], [10.342, 3.314, 7.454], [8.953, 2.725, 11.317], [7.515, 0.619, 13.939], [9.23, 7.217, 6.369], [2.577, 1.984, 11.587], [5.707, 9.405, 18.805], [4.522, 5.213, 10.294], [9.123, 4.468, 9.415], [9.985, 1.511, 10.91], [4.172, 0.146, 9.411], [1.768, 7.055, 11.821], [6.644, 1.686, 14.856], [8.39, 5.416, 11.707], [0.316, 6.286, 11.938], [9.279, 6.81, 11.816], [7.96, 9.428, 8.649], [9.48, 8.0, 15.595], [9.255, 0.059, 10.778], [6.523, 4.466, 6.158], [3.907, 4.44, 6.021], [3.986, 0.092, 6.266], [8.43, 9.228, 10.214], [1.427, 7.761, 6.192], [8.323, 10.082, 7.223], [4.832, 4.439, 12.82], [3.001, 6.042, 12.329], [5.176, 6.732, 6.258], [1.083, 5.178, 8.845], [6.45, 5.825, 8.376], [5.37, 0.556, 8.406], [7.413, 0.805, 20.274], [7.648, 6.313, 18.83], [7.475, 4.182, 22.738], [1.857, 1.019, 18.488], [5.782, 2.42, 17.907], [1.998, 2.702, 20.571], [7.476, 7.963, 24.116], [0.48, 6.716, 22.535], [3.976, 4.188, 22.747], [5.726, 5.298, 23.021], [3.974, 7.966, 24.122], [9.062, 7.931, 20.863], [5.726, 0.054, 23.029], [0.476, 4.187, 22.747], [9.225, 1.417, 24.509], [7.221, 9.314, 19.629], [2.225, 1.422, 24.517], [3.975, 2.718, 24.14], [5.726, 1.419, 24.507], [0.46, 7.833, 20.715], [7.205, 7.354, 20.498], [4.078, 6.047, 18.197], [2.226, 9.114, 24.553], [2.226, 3.866, 24.56], [6.9, 4.026, 17.388], [2.558, 8.027, 20.163], [9.222, 3.862, 24.558], [0.478, 9.441, 22.737], [3.968, 1.469, 22.554], [5.759, 5.734, 20.89], [2.224, 6.672, 24.5], [0.622, 2.163, 15.922], [7.474, 1.464, 22.552], [1.574, 8.349, 17.283], [1.118, 6.075, 15.944], [4.4, 2.8, 19.177], [9.356, 4.96, 20.8], [8.378, 4.322, 19.174], [5.579, 0.534, 20.978], [3.964, 6.717, 22.536], [2.234, 9.437, 18.744], [0.478, 7.964, 24.122], [5.728, 9.11, 24.548], [2.226, 0.06, 23.034], [7.476, 9.437, 22.73], [2.269, 0.14, 20.955], [1.955, 4.183, 18.026], [3.974, 9.441, 22.737], [2.207, 2.452, 17.055], [0.475, 2.717, 24.141], [3.742, 1.416, 20.433], [9.227, 6.667, 24.489], [0.55, 1.19, 20.29], [9.226, 5.298, 23.021], [2.225, 5.304, 23.026], [3.964, 6.513, 20.232], [7.257, 2.655, 19.56], [5.729, 3.864, 24.559], [10.103, 2.79, 19.475], [4.256, 1.932, 16.549], [5.724, 6.67, 24.487], [0.477, 1.469, 22.554], [7.476, 2.715, 24.137], [2.364, 5.366, 20.916], [9.241, 0.465, 20.953], [9.224, 9.107, 24.547], [4.964, 5.081, 15.596], [0.944, 4.367, 19.825], [9.227, 0.054, 23.03], [0.418, 9.571, 19.604], [7.474, 6.711, 22.533], [2.964, 5.535, 16.472], [10.232, 6.825, 17.403], [3.512, 7.223, 15.277], [8.886, 3.403, 15.578], [9.062, 1.104, 13.806], [2.755, 3.772, 15.508], [6.094, 6.308, 17.17], [0.918, 1.046, 14.127], [2.072, 10.176, 15.105], [4.184, 10.202, 18.93], [4.714, 9.873, 15.445], [1.456, 8.123, 15.0], [4.998, 6.552, 13.857], [9.585, 4.722, 17.678], [5.295, 8.074, 19.9], [0.534, 6.423, 19.348], [4.583, 3.051, 14.575], [6.423, 0.559, 18.298], [1.728, 8.298, 12.791], [5.745, 8.555, 17.408]]}, "structure_after_r2SCAN": {"cell_angstrom": [10.5, 10.5, 30.0], "elements": "O O Si Si Si Si O Si O O O Si O O O O O O O O Si Si Si Si O O O O O O O Si O O O O O O Si O Si O O O Si Si Si Si O O Si Si Si O O O Si O O O O O O Si Si Si O O O O O O Hf O O O Hf O Hf O O Hf Hf O Hf O O O O Hf O Hf Hf O O O O O O O O O O O O O O O O Hf O O Hf Hf O Hf O O O O Hf Hf Hf O Hf Hf Hf Hf O O O O O O Hf O O O O Hf Hf O O Hf Dy O Ba O O Dy Dy O O Ba Dy Dy O O O Dy O O O", "tags": "0100001111100111010100100100001000100110110110111110111110110001001100001121112222212221222111221122212121111112122221121212122112112221121121211111111111111111111", "positions_angstrom": [[1.488, 1.186, 7.24], [3.329, 1.334, 10.203], [5.208, 3.607, 6.584], [2.001, 6.512, 8.805], [0.108, 1.765, 7.934], [2.524, 10.424, 7.014], [0.888, 1.394, 11.758], [8.276, 7.696, 14.544], [2.546, 3.477, 11.337], [3.106, 1.348, 12.942], [7.615, 9.208, 14.615], [10.142, 4.735, 8.234], [2.964, 9.984, 8.532], [9.266, 7.742, 10.409], [4.783, 9.804, 10.65], [7.111, 6.573, 14.819], [0.076, 7.246, 5.44], [8.824, 7.533, 12.994], [6.92, 10.474, 6.452], [6.411, 0.127, 12.768], [5.449, 0.636, 6.786], [6.545, 5.991, 6.725], [3.664, 4.617, 11.571], [3.738, 6.014, 6.449], [5.057, 3.62, 8.2], [6.736, 3.913, 10.237], [7.717, 6.801, 5.969], [5.443, 2.107, 6.107], [2.614, 6.814, 5.616], [1.752, 9.341, 6.082], [2.185, 7.251, 10.206], [5.653, 4.68, 9.263], [9.348, 0.839, 7.425], [1.266, 7.563, 7.808], [7.118, 8.851, 11.03], [9.539, 5.99, 7.413], [3.376, 6.123, 8.034], [5.237, 8.221, 12.793], [8.286, 4.044, 10.686], [9.103, 8.836, 6.555], [5.825, 9.367, 11.844], [0.154, 1.803, 9.509], [10.342, 3.314, 7.454], [8.914, 2.64, 11.303], [7.624, 0.234, 13.961], [9.23, 7.217, 6.369], [2.536, 1.852, 11.527], [5.888, 8.696, 18.428], [4.444, 5.14, 10.238], [9.113, 4.423, 9.393], [9.956, 1.417, 10.906], [4.172, 0.146, 9.411], [1.777, 7.02, 11.761], [6.932, 1.345, 14.963], [8.421, 5.33, 11.684], [0.355, 6.197, 11.813], [9.319, 6.721, 11.71], [7.96, 9.428, 8.649], [9.59, 7.54, 15.466], [9.27, -0.043, 10.731], [6.523, 4.466, 6.158], [3.907, 4.44, 6.021], [3.986, 0.092, 6.266], [8.43, 9.146, 10.185], [1.427, 7.761, 6.192], [8.323, 10.082, 7.223], [4.787, 4.191, 12.634], [2.954, 5.942, 12.249], [5.176, 6.732, 6.258], [1.083, 5.178, 8.845], [6.45, 5.825, 8.376], [5.37, 0.556, 8.406], [7.583, 0.069, 19.861], [7.964, 5.698, 18.392], [7.645, 3.413, 22.302], [2.038, 0.341, 18.091], [6.084, 1.709, 17.393], [2.183, 1.984, 20.153], [7.645, 7.194, 23.681], [0.65, 5.947, 22.1], [4.145, 3.418, 22.312], [5.896, 4.529, 22.585], [4.143, 7.196, 23.687], [9.245, 7.259, 20.499], [5.895, -0.715, 22.594], [0.645, 3.417, 22.311], [9.395, 0.648, 24.074], [7.409, 8.598, 19.228], [2.394, 0.652, 24.081], [4.145, 1.948, 23.705], [5.895, 0.65, 24.071], [0.64, 7.149, 20.368], [7.417, 6.642, 20.099], [4.172, 5.372, 17.86], [2.395, 8.345, 24.118], [2.395, 3.097, 24.124], [7.094, 3.459, 17.088], [2.729, 7.335, 19.81], [9.391, 3.093, 24.123], [0.648, 8.671, 22.301], [4.137, 0.699, 22.118], [5.962, 4.979, 20.418], [2.394, 5.902, 24.065], [0.813, 1.531, 15.453], [7.644, 0.695, 22.116], [1.654, 7.529, 17.089], [1.106, 5.416, 15.65], [4.671, 2.016, 18.673], [9.437, 4.276, 20.429], [8.526, 3.596, 18.805], [5.74, -0.216, 20.534], [4.133, 5.947, 22.101], [2.402, 8.752, 18.409], [0.647, 7.195, 23.686], [5.897, 8.341, 24.113], [2.395, -0.709, 22.599], [7.645, 8.668, 22.295], [2.466, -0.588, 20.508], [2.134, 3.433, 17.635], [4.143, 8.672, 22.302], [2.405, 1.715, 16.618], [0.645, 1.948, 23.706], [3.916, 0.734, 19.981], [9.396, 5.898, 24.053], [0.708, 0.48, 19.896], [9.395, 4.528, 22.585], [2.395, 4.535, 22.59], [4.127, 5.811, 19.882], [7.476, 1.874, 19.056], [5.898, 3.094, 24.124], [10.241, 2.086, 19.148], [4.408, 1.325, 16.101], [5.893, 5.9, 24.052], [0.647, 0.7, 22.119], [7.645, 1.946, 23.702], [2.555, 4.614, 20.486], [9.403, -0.268, 20.537], [9.394, 8.338, 24.111], [5.103, 4.549, 15.304], [1.104, 3.647, 19.39], [9.396, -0.715, 22.594], [0.579, 8.879, 19.227], [7.643, 5.941, 22.098], [2.993, 4.91, 16.189], [10.219, 6.174, 17.218], [3.539, 6.655, 15.055], [9.317, 3.035, 15.156], [9.149, 0.624, 13.575], [2.899, 3.209, 15.154], [6.202, 5.618, 16.931], [1.072, 0.217, 13.817], [2.232, 9.623, 15.179], [4.35, 9.461, 18.486], [4.828, 9.326, 15.335], [1.521, 7.552, 14.934], [5.136, 6.165, 13.726], [9.863, 4.001, 17.428], [5.49, 7.353, 19.52], [0.712, 5.708, 19.034], [4.736, 2.586, 14.273], [6.569, -0.196, 17.839], [1.639, 8.281, 12.718], [5.919, 7.822, 17.049]]}, "notes_on_the_results": {"known_limit": "Where our DFT code holds a lanthanide's 4f shell in the core, it uses pslibrary's PAW files with an added f projector. That projector was set by agreement with VASP, so a repeat in VASP isn't wholly independent. "}, "run_times": ["melt and quench of 2 cells with the learned potential PET-MAD, 64 runs (163 atoms): 2,041 to 4,757 s each on 4 vCPUs (AMD EPYC, Intel Xeon).", "r²SCAN relaxation in our DFT code, 128 runs (163 atoms): 119 to 1,450 s each on 16 vCPUs (AMD EPYC, Intel Xeon).", "HSE06 single point in our DFT code, 4 runs (163 atoms): 458 to 1,595 s each on 16 vCPUs (AMD EPYC, Intel Xeon)."]}